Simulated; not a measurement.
{"formula": "Ca3SbP", "space_group": "C2/m", "property": "band gap", "method": {"name": "HSE06, without phonons or spin–orbit coupling, but for the values that name the coupling", "program": "dft", "known_error": "In our tests on 150 semiconductors to which it gave 1 to 4 eV, HSE06 missed the measured gap by 0.3 eV on average, and was up to about 1 eV too narrow in ionic ones."}, "notes": ["The change that spin–orbit coupling makes to the gap is from HSE06 made self-consistent with it.", "Coordinates of k are in the reciprocal axes of the conventional cell."], "caution": "The crystal's structure or ground state is in some doubt; see the notes after the results.", "structure": {"cell": {"a": 15.674, "b": 4.738, "c": 8.159, "beta": 112.72}, "sites": [["Ca", "2a", 0, 0, 0], ["Ca", "2c", 0, 0, 0.5], ["Ca", "4i", 0.2533, 0, 0.3198], ["Ca", "4i", 0.3567, 0, 0.041], ["Sb", "4i", 0.4081, 0, 0.7066], ["P", "4i", 0.1639, 0, 0.8139]], "relaxed_in": "r²SCAN+rVV10", "starting_structure": "a calculated one from the Alexandria database"}, "values": {"band_gap_eV": 1.26, "gap_type": "indirect", "valence_top_at": "Γ", "conduction_bottom_at": "zone-boundary point k = (0.5, 0.5, −0.5)", "least_direct_gap_eV": 2.0, "least_direct_gap_at": "Γ", "band_gap_with_spin_orbit_eV": 1.22, "least_direct_gap_with_spin_orbit_eV": 1.97}, "ground_state": {"method": "r²SCAN+rVV10", "program": "dft", "energy_above_hull_meV_per_atom": 47, "band_gap_eV": 0.96, "band_gap_with_spin_orbit_eV": 0.93, "magnetic_order": "none"}, "notes_on_the_results": {"notes": ["The remaining notes are on the crystal's structure and ground state.", "The crystal lies 47 meV per atom above another structure of this formula, one from Alexandria in space group Pnma."]}, "run_times": {"this_property": ["HSE06 single point with band energies (10 atoms, 72 k-points, bands at 3 k-points): 18 s on 16 vCPUs (AMD EPYC).", "HSE06 single point (10 atoms, 16 k-points): 5 s on 16 vCPUs (AMD EPYC).", "HSE06+SOC single point (10 atoms, 16 k-points): 49 s on 16 vCPUs (Intel Xeon).", "Together these used 19 vCPU-minutes."]}}